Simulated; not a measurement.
{"formula": "K2CeI4Cl2", "space_group": "C2/m", "property": "effective masses", "method": {"name": "r²SCAN+rVV10 without spin–orbit coupling or phonons, as the bare bands' conductivity masses, averaged over each edge's carriers at 300 K", "program": "The DFT code and BoltzTraP2 26.3.1"}, "notes": ["A carrier's mass is the harmonic mean over directions.", "The distance to the next band is the least at one k-point, among the states within 0.1 eV of the edge.", "A density-of-states mass gives the effective density of states at 300 K, and can lie under the conductivity mass where a band isn't parabolic.", "Spin–orbit coupling on its heavy atoms can change the masses markedly.", "Values are capped at 50 mₑ. A heavier mass is only rough, and the interpolation's noise can make it far too light.", "Coordinates of k are in the reciprocal axes of the conventional cell."], "caution": "Some of these results are doubtful; see the notes after them.", "values": {"electron_mass_mₑ": "over 50", "electron_masses_by_direction_mₑ": {"along b": "over 50", "at 12° from the normal to the ab plane": "over 50", "at 12° from a": "over 50"}, "electron_density_of_states_mass_mₑ": 36, "effective_density_of_conduction_states_at_300_K_per_cm3": 5.4e+21, "conduction_bottom_at": "Γ", "distance_to_the_next_conduction_band_eV": 0.16, "hole_mass_mₑ": 1.1, "hole_masses_by_direction_mₑ": {"along b": 0.61, "at 2° from c": 0.95, "at 2° from the normal to the bc plane": 6.9}, "hole_density_of_states_mass_mₑ": 1.5, "effective_density_of_valence_states_at_300_K_per_cm3": 4.6e+19, "valence_top_at": "Γ", "distance_to_the_next_valence_band_eV": 0.25}, "structure": {"cell": {"a": 13.133, "b": 8.216, "c": 8.153, "beta": 128.32}, "sites": [["K", "4i", 0.2502, 0, 0.7841], ["Ce", "2a", 0, 0, 0], ["I", "8j", 0.0442, 0.258, 0.301], ["Cl", "4i", 0.2448, 0, 0.1652]], "relaxed_in": "r²SCAN+rVV10", "starting_structure": "a calculated one from the Alexandria database"}, "ground_state": {"method": "r²SCAN+rVV10", "program": "dft", "energy_above_hull_meV_per_atom": 77, "magnetic_order": "none"}, "notes_on_the_results": {"notes": ["Electrons, whose edge lies at Γ: 13000 mₑ along b, 18000 at 12° from the normal to the ab plane and 31000 at 12° from a, with a harmonic mean of 19000. Their density-of-states mass, with all bands and valleys, is 35.8 mₑ. At the edge's own wavevector, the next band lies 0.20 eV higher. Among the states within 0.1 eV of the edge, that vertical distance falls to about 0.16 eV.", "HSE06 puts the conduction bottom at zone-boundary point k = (0.5, 0.5, 0), so the electrons' masses may differ from these.", "With spin–orbit coupling the conduction bottom is at the zone-boundary point k = (1, 0, 0), so the electrons' masses may differ from these.", "The gap of these bands, 0.84 eV, is well under HSE06's with spin–orbit coupling, 1.59, so their edges may be other states than the real ones, or have other shapes.", "The conduction band may be cerium's 4f, which r²SCAN misplaces.", "The remaining notes are on the crystal's structure and ground state.", "The crystal's relaxation moved far from the starting structure.", "At its size, the gap in r²SCAN+rVV10 is typically 20 to 40% too narrow, by our tests, and can be under half the real one."], "on_the_method": {"known_error": "We have no test on bands as narrow as its electrons', whose masses depend strongly on the functional, and whose real carriers often hop as small polarons."}}, "run_times": {"this_property": ["r²SCAN+rVV10 single point with band energies, 5 runs (9 atoms, 4×4×4 k-mesh): from 10 s (bands at 46 k-points) to 26 s (bands at 320 k-points) on 16 vCPUs (Intel Xeon), summing to 97 s.", "r²SCAN+rVV10 single point with band energies (9 atoms, 4×4×4 k-mesh, bands at 1 k-point): 28 s on 4 vCPUs (Intel Xeon).", "BoltzTraP2, band interpolation and Boltzmann transport (9 atoms, 10 bands, 482 irreducible k-points): 5 s on 4 vCPUs (AMD EPYC).", "Together these used 28 vCPU-minutes."]}}